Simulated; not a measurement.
{"formula": "Pr3ReO8", "space_group": "P2_1/c", "property": "band gap under pressure", "method": {"name": "r²SCAN, from cells of slightly less and more volume with the shape and atoms relaxed, at 0 K", "program": "our DFT code", "known_error": "In our tests of r²SCAN on nine mostly stiff crystals without moments, the gap's dE/d ln V was on average 1.0 eV from the measured one and its dE/dP 7 meV per GPa, though a soft crystal's error per GPa can be many times that; none of those tests used our PAW files with 4f in the core."}, "notes": ["With 4f held in the core, the band edges are those of the other electrons, and the real crystal may have a 4f level between them.", "The slopes leave out spin–orbit coupling, which can change them.", "The remaining notes are on the crystal's structure and ground state.", "Pr is calculated as trivalent, with its 4f electrons held in the core, so their moment and levels are left out. Its PAW file is pslibrary's, regenerated with an added f projector that was set by agreement with VASP.", "Pr's filled 4f level can really lie above the anions' bands, and narrow the gap greatly.", "The gap in r²SCAN is usually too narrow, unless a real 4f level lies inside it.", "The ground state's values with spin–orbit coupling are our DFT code's without it, plus the changes that VASP finds in r²SCAN, since our DFT code can't add it with our PAW files that hold 4f electrons in the core."], "caution": "The crystal's structure or ground state is in some doubt; see the notes after the results.", "values": {"gap_slope_with_pressure_meV_per_GPa": -12.3, "gap_slope_with_log_volume_eV": 1.69, "least_direct_gap_slope_with_log_volume_eV": 1.86, "hydrostatic_bulk_modulus_GPa": 137}, "structure": {"cell": {"a": 7.51, "b": 6.207, "c": 15.036, "beta": 110.52}, "sites": [["Pr", "4e", 0.0987, 0.2394, 0.2003], ["Pr", "4e", 0.1614, 0.2041, 0.4467], ["Pr", "4e", 0.3968, 0.6886, 0.334], ["Re", "4e", 0.3205, 0.7449, 0.091], ["O", "4e", 0.0976, 0.701, 0.9849], ["O", "4e", 0.1456, 0.0279, 0.8391], ["O", "4e", 0.1719, 0.658, 0.1676], ["O", "4e", 0.1834, 0.5279, 0.8269], ["O", "4e", 0.2536, 0.0376, 0.0954], ["O", "4e", 0.373, 0.0456, 0.5907], ["O", "4e", 0.4714, 0.7014, 0.5226], ["O", "4e", 0.476, 0.2056, 0.7926]], "relaxed_in": "r²SCAN", "starting_structure": "a measured one from the Crystallography Open Database"}, "ground_state": {"method": "r²SCAN", "program": "our DFT code", "energy_above_hull_meV_per_atom": 0, "band_gap_eV": 2.2, "band_gap_with_spin_orbit_eV": 2.11, "magnetic_order_without_4f_moments": "none"}, "notes_on_the_results": {"notes": ["With 2% less and more volume (steps of 0.02 in ln V), and the shape and atoms relaxed, the pressure changes by +2.89 and −2.60 GPa, which is a bulk modulus of 137 GPa. Each 1% of volume changes a by 0.45%, b by 0.20% and c by 0.43%, and the angles too.", "The r²SCAN gap changes by −33 meV when squeezed and by +35 meV when stretched, so dE/d ln V is 1.69 eV and dE/dP is −12.3 meV per GPa.", "The least direct gap changes by −37 meV when squeezed and by +38 meV when stretched, so its dE/d ln V is 1.86 eV and its dE/dP is −13.6 meV per GPa.", "The remaining notes are on the crystal's structure and ground state.", "Learned potentials relaxed some other structures of this formula and put them higher, and DFT didn't calculate them, so one may still be lower."]}, "run_times": {"this_property": ["Our DFT code, r²SCAN relaxation in a fixed cell, 9 runs (48 atoms, 60 k-points): from 48 s to 1.7 min (both of those: 4 steps) on 16 vCPUs, summing to 10 min.", "Our DFT code, r²SCAN single point with band energies, 3 runs (48 atoms, 18 k-points, bands at 27 k-points): 14 to 21 s each on 16 vCPUs (Intel Xeon), summing to 54 s.", "Together these used 3.0 vCPU-hours."]}}